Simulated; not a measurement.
{"formula": "PrCo4B", "space_group": "P6/mmm", "property": "a calculation that gave no result", "of": {"calculation": "a search for hops corrected by DFT", "settings": {"ion": "Co", "by": "vacancy", "directions": 3}}, "method": {"name": "a search for hops corrected by DFT, for the crystal as relaxed in r²SCAN", "program": "UPET 0.3.1, and our DFT code"}, "notes": ["The remaining notes are on the crystal's structure and ground state.", "Pr is calculated as trivalent, with its 4f electrons held in the core, so their moment and levels are left out. Its PAW file is pslibrary's, regenerated with an added f projector that was set by agreement with VASP.", "r²SCAN puts the magnetic metals Cr, Fe and Co too low in energy beside many of their compounds, so one that has been made can seem unstable, most of all where that element is among its competing phases.", "r²SCAN can give a metal moments that are too large, or that the real one lacks, and can choose the wrong order."], "caution": "The crystal's structure or ground state is in some doubt; see the notes after the results.", "structure": {"cell": {"a": 5.135, "c": 6.781}, "sites": [["Pr", "1a", 0, 0, 0], ["Pr", "1b", 0, 0, 0.5], ["Co", "2c", "1/3", "2/3", 0], ["Co", "6i", 0.5, 0, 0.2875], ["B", "2d", "1/3", "2/3", 0.5]], "relaxed_in": "r²SCAN", "starting_structure": "a measured one from the Crystallography Open Database"}, "ground_state": {"method": "r²SCAN", "program": "our DFT code", "energy_above_hull_meV_per_atom": 94, "magnetic_order_without_4f_moments": "ferromagnetic", "kind_of_order_is_decided_in_this_method": false}, "notes_on_the_results": {"notes": ["No barrier is given for Co by vacancies in all three directions, since DFT didn't settle the saddle in 10 steps from the learned potential's structure. The search ran in the learned potential PET-OMat, in a supercell of 72 atoms that repeats every 8.9 Å, with the crystal's lattice held. The vacancy is neutral, since the crystal is a metal. As the potential relaxes it in this supercell, without DFT, the vacancy is lowest at Co1. It is 0.92 eV higher at Co2. Energies are counted from the vacancy's lowest form, and the potential's values, in the same supercell, are in brackets. Those values and all of the potential's other figures below come from structures that the potential relaxed and DFT didn't. The vacancy's hops calculated in r²SCAN are one from Co2 to Co2, of 3.86 Å in the ac plane, with its saddle at 3.44 eV (3.38); one from Co2 to Co2, of 2.88 Å along c, at 3.45 eV (3.22). DFT's steps broke off before they had settled the saddle at 3.44 eV, so that energy is only the last step's, and is no result. The potential's own energies, on structures that it relaxed and DFT didn't, give 3.22 eV in this supercell. Taken as they stand, DFT's give a path in all three directions at 3.44 eV. That figure comes from a run that broke down, so it is no result. The path also needs 1 other kind of hop, with a lower saddle, which only the potential calculated. The potential's own figures are also in doubt, since the vacancy's forms shift against each other by 0.41 eV between supercells of 72 and 288 atoms. Within one search, any second potential only recalculates the energies, with no atom moved, and its figures aren't given here.", "The remaining notes are on the crystal's structure and ground state.", "The magnetic order is undecided, since no other order was obtained on this structure.", "A distortion to a lower symmetry strains the crystal by up to 1.4% and shifts atoms by up to 0.03 Å, which is averaged out in the structure that is given."]}, "run_times": {"this_calculation": ["The learned potential PET-OMat, relaxations and nudged elastic bands for a vacancy's hops, then single points of the smaller cell in MACE-MPA-0 (71 atoms, at least 5 paths, minima and saddles relaxed again with 287 atoms): 60 min on 16 vCPUs (AMD EPYC).", "The learned potential PET-OMat, finite-difference Hessian to precondition DFT's steps, 3 runs (71 atoms): 42 to 52 s each on 4 vCPUs (AMD EPYC), summing to 2.3 min.", "Our DFT code, r²SCAN single point, 31 runs (71 atoms, 75 k-points, spin-polarised): 4.8 to 20 min each on 16 vCPUs, summing to 5.3 h.", "Together these used 101 vCPU-hours."]}}